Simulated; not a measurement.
{"subject": "a clean grain boundary", "material": "Sn (β-tin)", "boundary": "(114)[1-10] symmetric tilt boundary", "method": "Plane-wave PAW DFT in our DFT code, at 0 K, without vibrations or spin–orbit coupling. The cell is a periodic bicrystal of 78 atoms, with two equivalent boundaries about 16 Å apart. r²SCAN relaxed its atoms (to 0.01 eV/Å, from a shaken start in place of the program's test for saddles) and its third vector, with the other two held at r²SCAN's bulk lattice. The boundary's energy is the bicrystal's excess over the perfect crystal, on the same k-points in the plane. The work of separation is the energy to part one boundary into two faces in the same repeat, so it has no plastic work and no larger reconstruction. The faces are as the cut leaves them, and may keep part of the boundary. r²SCAN relaxed the faces on a coarser mesh, and their energy is on the bicrystal's. The values in PBEsol and RPBE are single points on r²SCAN's structures, scaled evenly to each method's own bulk volume. The bicrystal's mesh has 66 k-points, a Gaussian smearing of 0.15 eV is extrapolated to none, and the smooth cutoff's middle is 450 eV in r²SCAN, 450 eV in PBEsol and 450 eV in RPBE. The search for lower electronic states was on for these energies.", "search": "Potentials only proposed the structures. 13,051 trials, many with annealing, varied the grains' slide and the boundary's number of atoms, in repeats of up to 2 coincidence cells. Most ran on the learned potential NEP89, and the learned potential PET-MAD ranked the best. The first two searches, which were independent, did not end on the same energy. r²SCAN relaxed 4 candidates, and this is the lowest that ended soundly, or the simplest within 0.003 J/m² plus 0.7% of it. The cut is the weakest that the potential found among 57 flat and wavy ones, with the two weakest compared in r²SCAN.", "lab_check": "This sort missed its lab check, of clean boundaries in metals. The median of three of our higher-energy boundaries stood for a polycrystal. The energies were measured hot, and ours are at 0 K. Works of separation are unchecked.", "our_tests": "These are of samples from all our crystals. Of 62 boundaries searched again, about three times as long and from other seeds, 4 fell by 3 to 5% in energy and no other by over 1%. In 30, grains 1.7 times as thick changed the energy by 1.3% on average (at most 6.5%), and the excess volume by 0.03 Å (10% of its mean). Relaxing 13 again, with no symmetry and the program's own tolerances and test for saddles, left 12 within 0.5%, while one grain of the other transformed. On six, VASP's r²SCAN was within 3% of our DFT code's in the work of separation, and in the energy within 4%, or 0.003 J/m² for a twin of 0.02.", "doubts": ["In our r²SCAN single points α-tin lies about 0.12 eV an atom below β-tin, and the simple hexagonal form only 0.006 above, so open or wide cores may be favoured.", "Some of these results are doubtful; see the notes after them."], "geometry": {"relation": "The upper grain is the lower one turned by 180° about the boundary's normal.", "disorientation_deg": 22, "lower_grain's_directions": {"x": "[1-10]", "y": "[22-1]"}, "r²SCAN_lattice_constants_A": [5.883, 5.883, 3.189], "in_series": ["symmetric tilt about [1-10], at 22° (the tilt angle, which is 0° on (001))", "twins by 180° about the boundary's normal"]}, "boundary_energy_J_m2": {"r²SCAN": 0.223, "PBEsol": 0.256, "RPBE": 0.162}, "work_of_separation_J_m2": {"r²SCAN": 0.7, "PBEsol": 0.91, "RPBE": 0.42}, "agreement": "The methods agree on the sign of the boundary's energy, and span 42% of r²SCAN's value. The methods agree on the sign of the work of separation, and span 70% of r²SCAN's value.", "r²SCAN_plain_faces": {"about": "r²SCAN relaxed the perfect crystal's slab, 14 Å thick or more and in its smallest repeat, at the flat cut on this plane that the potential found weakest. Where the grains' planes differ, it's the mean of their two slabs. The work to those faces is the work of that cleaving less the boundary's energy.", "work_of_cleaving_the_perfect_crystal_J_m2": 0.89, "work_of_separation_to_those_faces_J_m2": 0.67}, "r²SCAN_form": {"about": "A bond joins atoms within 4.12 Å. An atom is disturbed if its nearest shells, of twelve or more atoms, lie, as a root mean square, over a tenth of the shortest bond from their places in either grain. A hole's radius is the distance from its middle to the nearest nucleus. Counts are for one boundary.", "excess_volume_A3_per_A2": 0.36, "repeat_in_coincidence_cells": 1, "repeat's_area_A2": 70.5, "the_boundary's_plane_is": "no mirror or glide plane", "disturbed_atoms_per_nm2": 22.7, "net_bonds_missing_per_nm2": 17.0, "bonds_cut_in_separation_per_nm2": 28.4, "shortest_distances_A": {"bicrystal": {"Sn–Sn": 2.95}, "bulk": {"Sn–Sn": 3.05}}, "roomiest_hole's_radius_A": {"bicrystal": 2.63, "bulk": 2.27}}, "r²SCAN_sites": {"about": "The 12 most disturbed of the boundary's unlike sites, and then the bulk's.", "columns": ["element", "height_over_the_boundary_A", "in_each_repeat", "bonds", "shortest_bond_A", "mean_bond_A", "voronoi_volume_A3", "bader_charge_e"], "rows": [["Sn", 0.0, 1, 8, 3.01, 3.26, 29.9, 0.05], ["Sn", 0.0, 1, 8, 3.03, 3.33, 30.5, 0.04], ["Sn", 1.49, 2, 8, 3.02, 3.3, 30.4, -0.02], ["Sn", 1.45, 2, 8, 2.95, 3.3, 29.7, 0.02], ["Sn", 0.81, 2, 9, 3.0, 3.29, 27.0, -0.07], ["Sn", 1.59, 2, 9, 3.0, 3.39, 29.6, 0.01], ["Sn", 2.95, 2, 8, 2.99, 3.2, 27.4, -0.01], ["Sn", 2.29, 2, 10, 3.04, 3.39, 28.0, 0.01], ["Sn", 3.13, 2, 8, 2.99, 3.31, 30.0, -0.02], ["Sn", 4.46, 2, 10, 3.02, 3.38, 27.2, 0.02], ["Sn", 3.37, 2, 10, 3.04, 3.38, 27.9, 0.0], ["Sn", 4.91, 2, 10, 3.03, 3.39, 27.9, 0.0], ["Sn", "bulk", null, 10, 3.05, 3.37, 27.6, 0.0]]}, "r²SCAN_other_forms": [{"repeat_in_coincidence_cells": 1, "boundary_energy_J_m2": 0.224, "excess_volume_A3_per_A2": 0.38}, {"repeat_in_coincidence_cells": 2, "boundary_energy_J_m2": 0.225, "excess_volume_A3_per_A2": 0.43}], "r²SCAN_structure": {"about": "The relaxed bicrystal, in Cartesian Å. One boundary lies at z = 15.63, and the other at about 0.", "cell": [[8.32, 0.0, 0.0], [-4.16, 8.472, 0.0], [0.0, 0.0, 31.264]], "atoms": ["Sn 4.16 7.74 0.00", "Sn 0.00 3.55 0.00", "Sn 2.07 5.69 0.81", "Sn 3.89 3.39 1.45", "Sn 1.77 1.23 1.49", "Sn -0.11 7.63 1.59", "Sn -2.18 5.41 2.29", "Sn -0.34 3.07 2.95", "Sn 5.94 0.90 3.13", "Sn 3.93 7.22 3.37", "Sn 1.86 5.00 3.90", "Sn 3.93 2.79 4.46", "Sn 1.82 0.63 4.58", "Sn -0.27 6.91 4.91", "Sn -2.26 4.68 5.50", "Sn -0.18 2.45 6.01", "Sn 5.97 0.32 6.16", "Sn 3.92 6.63 6.50", "Sn 1.92 4.38 7.05", "Sn 3.96 2.14 7.58", "Sn 1.80 0.00 7.82", "Sn -0.20 6.33 8.05", "Sn 6.08 4.09 8.59", "Sn -0.24 1.84 9.14", "Sn 1.81 8.15 9.47", "Sn 3.98 6.02 9.62", "Sn 1.90 3.79 10.13", "Sn 3.89 1.56 10.72", "Sn -2.34 7.84 11.05", "Sn -0.23 5.68 11.17", "Sn 6.02 3.48 11.73", "Sn -0.23 1.25 12.26", "Sn 1.78 7.58 12.50", "Sn 3.82 5.40 12.68", "Sn 1.98 3.06 13.34", "Sn 4.05 0.84 14.05", "Sn -2.39 7.24 14.14", "Sn -0.27 5.08 14.18", "Sn 6.23 2.78 14.83", "Sn 0.00 0.73 15.63", "Sn 4.16 4.92 15.63", "Sn 2.09 2.78 16.44", "Sn 0.27 5.08 17.08", "Sn 2.39 7.24 17.13", "Sn 4.27 0.84 17.22", "Sn 6.34 3.06 17.93", "Sn 4.50 5.40 18.58", "Sn -1.78 7.58 18.76", "Sn 0.23 1.25 19.00", "Sn 2.30 3.48 19.53", "Sn 0.23 5.68 20.10", "Sn 2.34 7.84 20.21", "Sn 4.43 1.56 20.55", "Sn 6.42 3.79 21.13", "Sn 4.34 6.02 21.64", "Sn -1.81 8.15 21.79", "Sn 0.24 1.84 22.13", "Sn 2.24 4.09 22.68", "Sn 0.20 6.33 23.21", "Sn 6.52 0.00 23.45", "Sn 4.36 2.14 23.69", "Sn -1.92 4.38 24.22", "Sn 4.40 6.63 24.77", "Sn 2.35 0.32 25.10", "Sn 0.18 2.45 25.25", "Sn 2.26 4.68 25.76", "Sn 0.27 6.91 26.35", "Sn 6.50 0.63 26.69", "Sn 4.39 2.79 26.80", "Sn -1.86 5.00 27.37", "Sn 4.39 7.22 27.89", "Sn 2.38 0.90 28.13", "Sn 0.34 3.07 28.31", "Sn 2.18 5.41 28.97", "Sn 0.11 7.63 29.68", "Sn 6.55 1.23 29.77", "Sn 4.43 3.39 29.82", "Sn -2.07 5.69 30.46"]}, "notes_on_the_results": {"doubts": ["Few or none of the search's random starts led straight to this form, so a lower one may well exist.", "The grains are distorted even in their middles (an atom's neighbours lie up to 0.16 Å from their places), so the two boundaries interact. ", "Its other forms may differ from it only in their grains' thickness.", "So small an energy is sensitive to the k-points. "]}, "run_times": ["search for the boundary's low forms, on the learned potential NEP89 (in LAMMPS) and the learned potential PET-MAD, 4 runs: 723 to 992 s each on 16 vCPUs (AMD EPYC, Intel Xeon).", "r²SCAN relaxation of the bulk, in our DFT code (2 atoms): 117 s on 16 vCPUs (AMD EPYC).", "r²SCAN relaxation of one form of the boundary, with single points of it and of the perfect crystal, in our DFT code, 3 runs (70 to 78 atoms): 376 to 745 s each on 16 vCPUs (AMD EPYC 9R45, Intel Xeon).", "r²SCAN relaxation of one form of the boundary, with single points of it and of the perfect crystal, in our DFT code (142 atoms): 989 s on 32 vCPUs (AMD EPYC).", "r²SCAN single points of the bicrystal and the perfect crystal, in our DFT code, 3 runs (70 to 142 atoms): 22 to 33 s each on one H100.", "search for the weakest cut, on the learned potential PET-MAD (78 atoms): 70 s on 16 vCPUs (AMD EPYC).", "r²SCAN relaxation and single point of the cleaved cell, in our DFT code, 3 runs (36 to 78 atoms): 18 to 35 s each on one H100.", "PBEsol relaxation of the bulk, in our DFT code (2 atoms): 77 s on 16 vCPUs (AMD EPYC).", "PBEsol single points of the bicrystal and the perfect crystal, in our DFT code (78 atoms): 20 s on one H100.", "PBEsol single point of the cleaved cell, in our DFT code (78 atoms): 22 s on one H100.", "RPBE relaxation of the bulk, in our DFT code (2 atoms): 103 s on 16 vCPUs (AMD EPYC).", "RPBE single points of the bicrystal and the perfect crystal, in our DFT code (78 atoms): 17 s on one H100.", "RPBE single point of the cleaved cell, in our DFT code (78 atoms): 35 s on one H100.", "search for the perfect crystal's weakest flat cut, on the learned potential PET-MAD (36 atoms): 26 s on 8 vCPUs (Intel Xeon)."]}